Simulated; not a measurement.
{"formula": "Mg3PtIn3", "space_group": "P6_3/mmc", "property": "optical response and colour of a metal", "method": {"name": "r²SCAN", "program": "dft", "known_error": "In our tests on 21 metals, its reflectance near 633 nm missed the measured one by 4 percentage points in the median, but by 19 to 28 in copper, TiN and AuAl₂, and in an earlier test by 38 in VN."}, "notes": ["The spectrum is that of independent particles, without local fields or spin–orbit coupling. The free electrons' damping isn't calculated, but taken as 0.1 eV. The transitions between bands are smeared by 0.1 eV, and their lifetimes, which would smooth peaks and dips, are left out.", "A reflectance is a flat surface's at normal incidence, and the colour is that of its mirror reflection in daylight. They and ε are means over polarisations. The film is free-standing and has that mean ε, and the sunlight is AM1.5G. The sphere is far smaller than the wavelength, and a value for a range is a mean over photon energy. The dip is the lowest clear local minimum from 390 to 750 nm, and its place is only rough.", "The lowest plasmon is taken as the first energy at which ε₁ rises through zero with an ε₂ under 2, or under 5 if that zero is sharp. The strongest peak of energy loss can lie far higher. Over 8 eV ε₁ often grazes zero, so the plasmon can be many eV wide, and another zero could have counted. Its energy hasn't been tested against measurement."], "structure": {"cell": {"a": 8.758, "c": 4.456}, "sites": [["Mg", "6h", 0.557, 0.114, 0.25], ["Pt", "2c", "1/3", "2/3", 0.25], ["In", "6h", 0.1471, 0.2942, 0.25]], "relaxed_in": "r²SCAN", "starting_structure": "a calculated one from the Alexandria database"}, "values": {"unscreened_plasma_energy_of_free_electrons_eV": 5.75, "least_unscreened_plasma_energy_over_polarisations_eV": 5.29, "polarisation_of_plasmon_and_onset": "along c", "lowest_plasmon_eV": 11.97, "interband_onset_eV": null, "reflectance_percent": {"450 nm": 76, "550 nm": 72, "633 nm": 71, "650 nm": 71}, "permittivity_at_633_nm": {"ε1": -17, "ε2": 28}, "dip_in_reflectance": {"wavelength_nm": 690, "reflectance_percent": 71}, "interband_ε2": {"0.5 eV": 88, "0.75 eV": 70, "1 eV": 49, "1.25 eV": 45, "1.5 eV": 37, "2 eV": 26, "3 eV": 9.2, "5 eV": 3.3}, "plasmonic_quality_−ε1/ε2_at_633_nm": 0.61, "colour_CIELAB": {"L*": 88, "a*": 0, "b*": -3, "C*": 3}, "sunlight_absorbed_by_an_opaque_piece_percent": 25, "daylight_through_a_10_nm_film_percent": 15, "width_of_hyperbolic_range_eV": 0.0, "absorption_of_a_small_sphere_in_water_um2_per_um3": {"400 to 700 nm": 9.7, "700 to 1350 nm": 3.0}, "mean_interband_ε2_from_800_to_2500_nm": 56}, "ground_state": {"method": "r²SCAN", "program": "dft", "energy_above_hull_meV_per_atom": 76, "magnetic_order": "none"}, "notes_on_the_results": {"notes": ["The free electrons' plasma energy is 5.75 eV (5.3 across c and 6.6 along c). The plasmon is given for light polarised along c, where the crystal conducts best. With the transitions between bands, the lowest plasmon lies at 11.97 eV, where that polarisation's ε₁ rises through zero and ε₂, with the free electrons' part, is 0.54.", "For light polarised along c, the ε₂ of the transitions between bands is already over 1 at 0.3 eV, the lowest energy that is looked at, so no onset is given. A clear window, in which it stays under 1 just above the plasmon, is looked for only where the plasmon lies under 5 eV.", "At 633 nm, depending on the polarisation, it reflects 72% across c and 70% along c, a contrast of 3 points by the unrounded values.", "The absorption of a small sphere of it in water has no strong, clear peak between 0.5 and 5 eV, but rises to 155 μm² per μm³ by 5 eV. The sphere's plasmon needs ε₁ near −3.5 and a small ε₂."]}, "run_times": {"this_property": ["r²SCAN single point with independent-particle optics (14 atoms, 250 k-points, 185 bands, k·p interpolation between the k-points): 2.3 min on 4 vCPUs (AMD EPYC)."]}}